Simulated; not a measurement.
{"formula": "BaAl2SiS6", "space_group": "P1", "property": "electronic permittivity and Born charges", "method": {"name": "HSE06 perturbation theory, with the ions held, on the structure from r²SCAN", "program": "dft", "known_error": "In our tests of HSE06 on 19 crystals without moments, the electronic permittivity was typically 2% from the measured one, and at worst 35% too low."}, "notes": ["The indices and the reflectance, at normal incidence, hold well below the gap and above the vibrations, and the polarisability is by Clausius and Mossotti's relation. A single permittivity is a mean over directions, and the single index and the reflectance follow from the mean electronic permittivity. The principal indices are listed lowest first, and the birefringence is their spread.", "Tensors have x along a and y in the plane of a and b, and a Born tensor is that of the atom at its site's listed position, with a row for each direction of the field. An element's sites are numbered in the structure's order.", "The structure's stability wasn't tested in HSE06.", "The remaining notes are on the crystal's structure and ground state.", "The gap in r²SCAN is typically 20 to 30% too narrow, by our tests."], "values": {"electronic_permittivity": 4.56, "refractive_index": 2.14, "principal_refractive_indices": [2.111, 2.134, 2.162], "birefringence": 0.051, "reflectance_below_the_gap": 0.131, "electronic_polarisability_Å3_per_formula_unit": 30.0, "electronic_permittivity_tensor": [[4.57, 0.02, 0.06], [0.02, 4.58, 0.08], [0.06, 0.08, 4.53]], "born_charges_e": [{"site": "Ba", "mean": 2.97, "tensor": [[2.99, 0.04, 0.15], [-0.04, 2.94, 0.09], [0.09, 0.03, 2.98]]}, {"site": "Al1", "mean": 2.5, "tensor": [[2.28, -0.05, -0.02], [0.31, 2.86, 0.4], [-0.03, -0.44, 2.36]]}, {"site": "Al2", "mean": 2.54, "tensor": [[2.52, -0.24, -0.44], [0.19, 2.28, -0.16], [0.22, 0.41, 2.83]]}, {"site": "Si", "mean": 2.69, "tensor": [[2.95, 0.29, 0.48], [-0.38, 2.62, -0.17], [-0.07, 0.18, 2.5]]}, {"site": "S1", "mean": -1.78, "tensor": [[-2.14, -0.5, -0.33], [-0.42, -1.61, -0.21], [-0.4, -0.32, -1.58]]}, {"site": "S2", "mean": -1.76, "tensor": [[-1.34, -0.01, -0.19], [0.09, -2.29, -0.47], [-0.09, -0.41, -1.65]]}, {"site": "S3", "mean": -1.72, "tensor": [[-1.55, 0.36, -0.08], [0.37, -2.04, 0.38], [-0.03, 0.39, -1.56]]}, {"site": "S4", "mean": -1.92, "tensor": [[-1.63, -0.14, -0.13], [-0.26, -1.56, -0.24], [-0.28, -0.16, -2.56]]}, {"site": "S5", "mean": -1.69, "tensor": [[-2.33, 0.32, 0.31], [0.28, -1.37, -0.05], [0.31, -0.13, -1.37]]}, {"site": "S6", "mean": -1.84, "tensor": [[-1.77, -0.06, 0.24], [-0.14, -1.81, 0.42], [0.25, 0.46, -1.95]]}]}, "structure": {"cell": {"a": 6.157, "b": 6.241, "c": 6.398, "alpha": 99.28, "beta": 103.82, "gamma": 98.17}, "sites": [["Ba", "1a", 0, 0, 0], ["Al", "1a", 0.5247, 0.3865, 0.8238], ["Al", "1a", 0.7869, 0.5255, 0.4163], ["Si", "1a", 0.3699, 0.8133, 0.556], ["S", "1a", 0.1092, 0.5936, 0.2998], ["S", "1a", 0.2458, 0.1172, 0.5817], ["S", "1a", 0.4219, 0.7231, 0.8681], ["S", "1a", 0.5653, 0.2629, 0.1372], ["S", "1a", 0.6788, 0.858, 0.4637], ["S", "1a", 0.8582, 0.4332, 0.7454]], "relaxed_in": "r²SCAN", "starting_structure": "a guess, made by putting other elements into another crystal's structure, and relaxing or resizing it with learned potentials"}, "ground_state": {"method": "r²SCAN", "program": "dft", "energy_above_hull_meV_per_atom": 0, "magnetic_order": "none"}, "run_times": {"this_property": ["HSE06 single point (10 atoms, 18 k-points): 9 s on 16 vCPUs (AMD EPYC).", "HSE06 DFPT permittivity and Born charges with their ground state (10 atoms, 18 k-points, further k-points of its own for the field's response): 41 s on 16 vCPUs (AMD EPYC).", "Together these used 13 vCPU-minutes."]}}